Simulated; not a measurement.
{"formula": "RuP2O7", "space_group": "P-1", "property": "Mössbauer parameters", "of": {"nucleus": "99Ru"}, "method": {"name": "r²SCAN", "program": "dft", "known_error": "In our tests its isomer shifts missed 11 measured ones by 0.06 mm/s on average, of a range of 1.9."}, "notes": ["The parameters are for atoms at rest. Velocities are for the γ ray of 89.4 keV. The coupling is eQVzz, for the excited level's tabulated quadrupole moment Q of +231 mb (Stone, IAEA, INDC(NDS)-0833, 2021). A site's number counts its element's sites in the structure's order.", "The hyperfine field rests on the calculated magnetic order, leaves out its orbital and dipolar parts, which can be as large, and isn't given as a value. In our tests on two oxides, with parallel spins, it was 0.9 and 2.9 times the measured one.", "The isomer shift is against Ru metal, from the density at the nucleus by a straight line that is fitted to the measured shifts of 11 sites. Four of those are complex ions, which we calculated in salts of our own choice. We haven't compared this nucleus's calculated couplings with measured ones.", "The gradients are those of the magnetic state, whose order, uneven filling of the orbitals or slight distortion can give a site a gradient or an asymmetry that the structure's symmetry forbids.", "The gradient at Ru depends on how its open d shell is filled, which spin–orbit coupling, left out here, can change. In our tests on four salts of Fe with nearly degenerate d orbitals, the splittings were mostly 1.6 to 3 times too large.", "The remaining notes are on the crystal's structure and ground state.", "r²SCAN can choose the wrong magnetic order, or give one to a crystal that really has none."], "caution": "The crystal's structure or ground state is in some doubt; see the notes after the results.", "values": {"sites": {"Ru1": {"isomer_shift_mm_per_s": -0.31, "quadrupole_coupling_mm_per_s": 1.5, "Vzz_1e21_V_per_m2": 19.3, "asymmetry": 0.14, "Vzz_axis": "towards a neighbouring O", "contact_hyperfine_field_T": null}, "Ru2": {"isomer_shift_mm_per_s": -0.3, "quadrupole_coupling_mm_per_s": -1.63, "Vzz_1e21_V_per_m2": -21.1, "asymmetry": 0.69, "Vzz_axis": "at 54° to its shortest bond (to O)", "contact_hyperfine_field_T": null}}, "mean_isomer_shift_mm_per_s": -0.31}, "structure": {"cell": {"a": 4.809, "b": 6.881, "c": 7.978, "alpha": 91.79, "beta": 92.15, "gamma": 107.31}, "sites": [["Ru", "1a", 0, 0, 0], ["Ru", "1h", 0.5, 0.5, 0.5], ["P", "2i", 0.0387, 0.6478, 0.2692], ["P", "2i", 0.3829, 0.7457, 0.8135], ["O", "2i", 0.116, 0.3308, 0.571], ["O", "2i", 0.13, 0.8409, 0.1734], ["O", "2i", 0.1789, 0.5234, 0.8527], ["O", "2i", 0.1992, 0.8919, 0.8295], ["O", "2i", 0.3088, 0.5796, 0.3034], ["O", "2i", 0.3703, 0.2212, 0.0546], ["O", "2i", 0.4698, 0.7427, 0.6318]], "relaxed_in": "r²SCAN", "starting_structure": "a calculated one from the Open Quantum Materials Database"}, "ground_state": {"method": "r²SCAN", "program": "dft", "energy_above_hull_meV_per_atom": 0, "magnetic_order": "antiferromagnetic"}, "notes_on_the_results": {"notes": ["At Ru1 the calculation gives a contact hyperfine field of size 37.9 T.", "At Ru2 the calculation gives a contact hyperfine field of size 37.9 T.", "By Löwdin's projections, Ru1's d orbitals hold 6.03 electrons, and dxy + dx²−y² − (dxz + dyz)/2 − dz² is +0.64, with z along the axis of Vzz; Ru2's d orbitals hold 6.06 electrons, and dxy + dx²−y² − (dxz + dyz)/2 − dz² is −0.59, with z along the axis of Vzz. These counts move charge from anions to cations, so they compare only between sites with like neighbours, and to about 0.03 electron. A positive imbalance makes Vzz more positive, but uneven p orbitals, which aren't counted, often outweigh it.", "The remaining notes are on the crystal's structure and ground state.", "Without a U, the gap in r²SCAN of a compound with moments on an open d shell can be several times too narrow.", "The ground state leaves out spin–orbit coupling, which is strong on Ru, and can change or remove the moments, and with them the order and any gap."]}, "run_times": {"this_property": ["r²SCAN single point with electric field gradients (40 atoms, 80 k-points, spin-polarised): 60 s on 16 vCPUs (AMD EPYC).", "r²SCAN single point (40 atoms, 80 k-points, spin-polarised): 68 s on 16 vCPUs (AMD EPYC).", "Together these used 34 vCPU-minutes."]}}